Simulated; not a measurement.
{"formula": "Rb4V3F10", "space_group": "I4/mmm", "property": "Bader charges", "method": {"name": "r²SCAN+U (U = 1 eV on V), with Bader's analysis of the density", "program": "our DFT code", "known_error": "In our tests on over 100 crystals, our DFT code's and VASP's mean charges of an element differed by 0.01 e in the median, and by about 0.3 e at most, in perchlorates, where our DFT code's match a calculation with all the electrons."}, "notes": ["A Bader charge is not an oxidation state: in a salt it's usually smaller, and in an alloy it also counts how the atoms share the space.", "Our own script averages the atoms' charges, and gives any maximum of the density on a bond between two like atoms of a non-metal or metalloid to those atoms.", "The remaining notes are on the crystal's structure and ground state.", "In our tests on five chlorides and bromides, the gap in r²SCAN with a U was up to 1.5 eV too narrow. We have tested no fluoride, whose gap may be several eV too narrow.", "r²SCAN+U can choose the wrong magnetic order, or give one to a crystal that really has none."], "values": {"mean_charges_e": {"Rb": 0.9, "V": 1.61, "F": -0.84}, "mean_basin_volumes_Å3": {"Rb": 23.7, "V": 10.1, "F": 14.2}}, "structure": {"cell": {"a": 4.185, "c": 30.558}, "sites": [["Rb", "4e", 0, 0, 0.2969], ["Rb", "4e", 0, 0, 0.4317], ["V", "2a", 0, 0, 0], ["V", "4e", 0, 0, 0.1375], ["F", "4c", 0, 0.5, 0], ["F", "4e", 0, 0, 0.0686], ["F", "4e", 0, 0, 0.2054], ["F", "8g", 0, 0.5, 0.1371]], "relaxed_in": "r²SCAN+U (U = 1 eV on V)", "starting_structure": "a calculated one from the Alexandria database"}, "ground_state": {"method": "r²SCAN+U", "program": "our DFT code", "energy_above_hull_meV_per_atom": 0, "magnetic_order": "antiferromagnetic"}, "run_times": {"this_property": ["Our DFT code, r²SCAN+U single point with Bader charges (34 atoms, 80 k-points, spin-polarised): 2.2 min on 16 vCPUs (Intel Xeon)."]}}